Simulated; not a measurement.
{"material": "perovskite BaTiO₃ with 2 La for Ba and 2 Sc for Ti in 8 formula units, with its cations in a quasi-random order, stress-free", "wanted": "its permittivity, soft modes and gap, as a capacitor's dielectric", "series": ["perovskite ATiO₃ with 2 La for A and 2 Sc for Ti in 8 formula units, with its cations in a quasi-random order, stress-free: A changes", "perovskite BaTiO₃ with 2 La for Ba and 2 M for Ti in 8 formula units, with its cations in a quasi-random order, stress-free: M changes", "perovskite BaTiO₃ with 2 La for Ba in 8 formula units, made neutral, with its cations in a quasi-random order, stress-free: what makes it neutral changes", "perovskite BaTiO₃ with n times 1 La for Ba and 1 Sc for Ti, with its cations in a quasi-random order, stress-free: the share changes", "perovskite BaTiO₃ with 2 M for Ba and 2 Sc for Ti in 8 formula units, with its cations in a quasi-random order, stress-free: M changes"], "method": "Plane-wave PAW DFT in VASP 6.6.1 (a patched build, r10), at 0 K and without spin, in a neutral periodic cell, Ba₆La₂Ti₆Sc₂O₂₄. It has a cutoff of 600 eV, mostly the GW potentials, a correction for Pulay stress, and 8 k-points, moved a quarter of a step off Γ. Its cations' order is the one in that cell whose pair correlations are nearest to a random alloy's. The learned potential PET-MAD searched for distortions from 34 shaken starts, and PBEsol relaxed its lowest 3 minima and went on from the lowest. As the cell repeats, its added La and Sc atoms form endless rows of sites under 4 Å apart. Each functional relaxed the atoms and the lattice itself, and went on downhill wherever a vibration at Γ was unstable, alone or with a strain, whose stiffness was taken from the learned potential. So only distortions with this cell's period were tried. Force constants are by central differences: along all 117 directions in PBEsol, and along the soft and polar ones (16 in r²SCAN+rVV10 and 18 in the LDA) in the others, with PBEsol's between the rest. Optical permittivities and Born charges are by perturbation theory, which VASP doesn't have for meta-GGAs. So each permittivity that is labelled r²SCAN+rVV10 has that functional's structure and forces, but PBEsol's optical part and Born charges on that structure. For fields of 1 MV/cm, the atoms are relaxed at fixed strain under the field's forces on their zero-field Born charges, with the symmetry that the field leaves. Gaps are on a finer mesh through Γ. A hybrid's is for the r²SCAN+rVV10 structure, as PBEsol's gap there plus the hybrid's change from it on a coarse mesh. The dielectric-dependent hybrid is PBE0 with its share of exact exchange set to 1 over PBEsol's mean optical permittivity there.", "definitions": "Permittivities are relative and at fixed strain, for one domain with classical ions at 0 K, and have no part from moving walls, hopping defects or carriers. a, b and c are the conventional axes of the ideal perovskite structure, as this cell deforms them. Where it shears them, values along a, b and c are along the three perpendicular directions that lie nearest to them. A mean is a third of the trace. A numerical range is for every force constant being 0.1 eV/Å² stiffer or softer, and a permittivity is given as over a value where a direction that carries a dipole is too flat to resolve. The permittivity between two fields is the change in electric displacement over the change in field, each applied to the relaxed cell. An axis's soft mode is the lowest transverse vibration that gives at least a tenth of the ions' permittivity along it, or else the one that gives most. Where several give about a tenth, a slight change in the forces can change which that is. A negative frequency is an imaginary one. A polar distortion is one that allows a polarisation which the ions on their ideal sites wouldn't, and may be only a dopant's off-centring. Shifts are from the nearest ideal sites, less the anions' mean shift. Their polarisation has no part from the electrons, and includes that of the atoms that move around a dopant or vacancy, which isn't ferroelectricity. Space groups hold within 0.012 Å, and coordinations are Hoppe's effective ones. A cell's framework is the bonds of the cations on Ti's sites, up to 1.3 times each one's mean length. The cell counts as its phase while it keeps most of the ideal framework's bonds, gains few others, and keeps roughly its shape, so it may be tilted, distorted, or rebuilt around a dopant.", "known_errors": ["Against measurements, where the first method is judged by marks that were set beforehand. In these checks alone, a cell with any polar distortion counts as having a 1/ε of 0, since none of the measured crystals is ferroelectric.", "1/ε of titanates and KTaO₃ at room temperature, in r²SCAN+rVV10, PBEsol and the LDA: 5 values are off by a mean 46%, 61% and 32%, or with signs −43%, −61% and −12% (mark 20%). That misses. Scored again afterwards, with each polar cell's own permittivity: 5 values are off by a mean 36%, 42% and 32%, or with signs −33%, −41% and −12%.", "1/ε of rutile, titanates and BaZrO₃ under 50 K, in r²SCAN+rVV10, PBEsol and the LDA: 6 values are off by a mean 32%, 49% and 31%, or with signs −27%, −49% and −2.7% (mark 20%). That misses.", "1/ε between undoped oxides or their axes, in r²SCAN+rVV10, PBEsol and the LDA: 20 changes are off by 23%, 24% and 26% of their mean size (mark 50%); the sign is right in 20, 20 and 20 of 20 (mark 80%). That passes. Scored again afterwards, with each polar cell's own permittivity: 20 changes are off by 24%, 26% and 26% of their mean size; the sign is right in 20, 19 and 20 of 20.", "1/ε with doping or alloying, in rutile, perovskites and MgO, where Al in rutile has only a sign, in r²SCAN+rVV10, PBEsol and the LDA: 7 changes are off by 132%, 122% and 136% of their mean size (mark 50%); the sign is right in 8, 5 and 7 of 10 (mark 80%). That misses. Scored again afterwards, with each polar cell's own permittivity: 7 changes are off by 62%, 72% and 63% of their mean size; the sign is right in 8, 6 and 7 of 10.", "Whether a crystal, alloy or strained film is ferroelectric when cold, in r²SCAN+rVV10, PBEsol and the LDA: it's right in 17, 15 and 17 of 19 (mark 80%). That passes.", "SrTiO₃'s permittivity between ±1 MV/cm at room temperature, from a fit that is probably extrapolated, and which of two directions in rutile a field lowers more, in r²SCAN+rVV10, PBEsol and the LDA: 1 value is off by 39%, 54% and 17%, or with signs 39%, 54% and 17% (mark 30%); the sign is right in 1, 1 and 1 of 1 (mark 100%). That misses.", "Undoped oxides' soft modes at room temperature, in r²SCAN+rVV10, PBEsol and the LDA: 11 values are off by a mean 17%, 27% and 15%, or with signs −14%, −27% and −9% (mark 15%). That misses.", "Undoped oxides' lattice constants at room temperature, in r²SCAN+rVV10, PBEsol and the LDA: 12 values are off by a mean 0.2%, 0.3% and 1.2%, or with signs −0.2%, −0.3% and −1.2% (mark 0.5%). That passes.", "Undoped oxides' optical permittivity, which for the first method is PBEsol's on its structure, in r²SCAN+rVV10, PBEsol and the LDA: 7 values are off by a mean 15%, 16% and 15%, or with signs 15%, 16% and 15% (mark 10%). That misses.", "Undoped oxides' gaps, mostly optical ones, in HSE06, the dielectric-dependent hybrid, r²SCAN+rVV10, PBEsol and the LDA: 18 values are off by a mean 8%, 6%, 29%, 42% and 40%, or with signs −2.6%, 3.0%, −29%, −42% and −40% (mark 10%); 11 changes are off by 38%, 20%, 38%, 48% and 43% of their mean size (mark 50%); the sign is right in 10, 11, 10, 9 and 10 of 11 (mark 80%). That passes.", "A ferroelectric cell's permittivity is that of one frozen domain. So a dopant or strain that makes it more polar can lower it here, and yet raise it at room temperature, by bringing the Curie point nearer. No such permittivity has a check against measurements.", "A finer k-mesh moved a soft mode's force constant by up to 0.1 eV/Å² in rutile, anatase and SrTiO₃, which is about 3% of a permittivity of 100, and 30% of one of 1,000. Equivalent axes can differ by as much. Four cases were repeated whole on finer meshes, which moved their gaps by under 1%.", "In the first 63 repeats in Quantum ESPRESSO, with other potentials, PBEsol's 1/ε differed by a median 3%. Soft crystals differed more: KTaO₃'s permittivity was about 330 here and 2,500 there, and BaO's 109 and 75.", "A doped cell is one arrangement, and not an average over them. So the arrangement, and the cell's shape, can decide the sign of a change, and of a trend with the share.", "The learned potential slightly favours polar forms. Of the first 135 cells that were searched again from another seed, two ended lower, by 1 and 4 meV per formula unit. "], "doubts": ["Some of these results are doubtful; see the notes after them."], "static_permittivity_along_a_b_c": {"r²SCAN+rVV10": [63.1, 49.9, 49.9], "PBEsol": [72.9, 53.9, 53.9], "LDA": [128, 55.4, 55.4]}, "mean_static_permittivity": {"r²SCAN+rVV10": 54.3, "PBEsol": 60.2, "LDA": 79.4}, "principal_static_permittivities": {"r²SCAN+rVV10": [35.7, 56.9, 70.4], "PBEsol": [36.5, 63.4, 80.7], "LDA": [41.5, 64.7, 132]}, "optical_permittivity_along_a_b_c": {"PBEsol on the r²SCAN+rVV10 structure": [5.7, 5.71, 5.71], "PBEsol": [5.71, 5.71, 5.71], "LDA": [5.9, 5.81, 5.81]}, "along a (the most polarisable axis in PBEsol)": {"static_permittivity's_numerical_range": {"r²SCAN+rVV10": [60.8, 65.7], "PBEsol": [69.6, 76.7], "LDA": [120, 137]}, "permittivity_between_fields_of_±1_MV_per_cm": {"r²SCAN+rVV10": 75.1, "PBEsol": 277, "LDA": 230}, "polarisation_gained_in_each_field_uC_per_cm2": {"r²SCAN+rVV10": [4.8, 8.33], "PBEsol": [5.46, 43.41], "LDA": [7.45, 33.12]}, "energy_stored_in_each_field_J_per_cm3": {"r²SCAN+rVV10": [2.31, 4.94], "PBEsol": [2.6, 6.56], "LDA": [3.35, 4.93]}}, "soft_mode_along_a_b_c_per_cm": {"r²SCAN+rVV10": [71, 152, 152], "PBEsol": [64, 82, 82], "LDA": [69, 147, 147]}, "its_share_of_the_ions'_permittivity": {"r²SCAN+rVV10": [0.26, 0.13, 0.13], "PBEsol": [0.29, 0.11, 0.11], "LDA": [0.29, 0.17, 0.17]}, "the_cell's_lowest_and_highest_optical_vibration_per_cm": {"PBEsol": [36, 781]}, "gap_eV": {"r²SCAN+rVV10": 2.76, "PBEsol": 2.39, "LDA": 2.21, "HSE06": 3.89, "dielectric-dependent hybrid": 3.95}, "dielectric-dependent_hybrid's_share_of_exact_exchange": 0.175, "space_group": {"r²SCAN+rVV10": "Cm, with a polar distortion", "PBEsol": "Cm, with a polar distortion", "LDA": "Cm, with a polar distortion"}, "a_b_c_A": {"r²SCAN+rVV10": [4.017, 4.011, 4.011], "PBEsol": [4.001, 4.0, 4.0], "LDA": [3.953, 3.965, 3.965]}, "angles_deg": {"r²SCAN+rVV10": [90.3, 90.2, 89.8], "PBEsol": [90.3, 90.2, 89.8], "LDA": [90.3, 90.1, 89.9]}, "volume_per_formula_unit_A3": {"r²SCAN+rVV10": 64.62, "PBEsol": 64.0, "LDA": 62.13}, "mean_polar_shift_of_Ti_along_a_b_c_A": {"r²SCAN+rVV10": [0.109, 0.089, -0.089], "PBEsol": [0.106, 0.094, -0.094], "LDA": [0.069, 0.085, -0.085]}, "polarisation_of_the_ions'_shifts_by_formal_charges_uC_per_cm2": {"r²SCAN+rVV10": 21.1, "PBEsol": 22.8, "LDA": 19.4}, "mean_angle_at_the_anions_that_join_octahedra_deg": {"r²SCAN+rVV10": 171.7, "PBEsol": 171.3, "LDA": 172.4}, "what_explains_them_in_r²SCAN+rVV10": {"by_element": {"La": {"mean_bond_A": 2.706, "shortest_bond_A": 2.497, "coordination": 10.8, "largest_shift_A": 0.21, "mean_PBEsol_born_charge_along_a_b_c_e": [4.39, 4.19, 4.19]}, "Ba": {"mean_bond_A": 2.86, "shortest_bond_A": 2.774, "coordination": 11.8, "largest_shift_A": 0.1, "mean_PBEsol_born_charge_along_a_b_c_e": [2.8, 2.83, 2.83]}, "Ti": {"mean_bond_A": 1.945, "shortest_bond_A": 1.858, "coordination": 5.3, "largest_shift_A": 0.2, "mean_PBEsol_born_charge_along_a_b_c_e": [5.99, 5.99, 5.99]}, "Sc": {"mean_bond_A": 2.072, "shortest_bond_A": 2.013, "coordination": 5.9, "largest_shift_A": 0.07, "mean_PBEsol_born_charge_along_a_b_c_e": [4.45, 4.8, 4.8]}, "O": {"largest_shift_A": 0.17, "mean_PBEsol_born_charge_along_a_b_c_e": [-2.93, -2.95, -2.95]}}, "framework's_bonds": {"ideal": 48, "lost": 0, "new": 0}, "valence_edge": {"over_the_mean_potential_at_the_oxygen_cores_eV": 122.03, "elements'_shares": {"O": 0.98}}, "conduction_edge": {"over_the_mean_potential_at_the_oxygen_cores_eV": 124.79, "elements'_shares": {"Ti": 0.87, "O": 0.1}}}, "changes": {"from": "perovskite BaTiO₃, stress-free", "1000 over the mean static permittivity": {"r²SCAN+rVV10": -2.1, "PBEsol": -1.3, "LDA": 1.4, "methods_agree_on_the_sign": "no"}, "the permittivity between fields of ±1 MV/cm along the most polarisable axis": {"r²SCAN+rVV10": 21.7, "PBEsol": 210.6, "LDA": -29.0, "methods_agree_on_the_sign": "no"}, "the gap, in eV": {"r²SCAN+rVV10": 0.01, "PBEsol": 0.07, "LDA": 0.08, "HSE06": 0.02, "dielectric-dependent hybrid": 0.07, "methods_agree_on_the_sign": "too close to tell"}}, "r²SCAN+rVV10_structure": {"cell_A": [[8.035, 0.011, -0.011], [0.01, 8.021, -0.019], [-0.011, -0.019, 8.021]], "fractional_positions": {"La": "0.0090 0.0122 0.9878; 0.5090 0.0122 0.9878", "Ba": "0.0028 0.0028 0.4966; 0.0028 0.5034 0.9972; 0.0037 0.5032 0.4968; 0.5028 0.0028 0.4966; 0.5028 0.5034 0.9972; 0.5037 0.5032 0.4968", "Ti": "0.2599 0.2585 0.2480; 0.2590 0.7612 0.2388; 0.2599 0.7520 0.7415; 0.7599 0.2585 0.2480; 0.7590 0.7612 0.2388; 0.7599 0.7520 0.7415", "Sc": "0.2499 0.2521 0.7479; 0.7499 0.2521 0.7479", "O": "0.2451 0.2292 0.0115; 0.9944 0.2391 0.2398; 0.2444 0.9925 0.2442; 0.2478 0.2456 0.4877; 0.9989 0.2317 0.7683; 0.2451 0.9885 0.7708; 0.2444 0.7558 0.0075; 0.9935 0.7523 0.2477; 0.2486 0.4949 0.2475; 0.2486 0.7525 0.5051; 0.9944 0.7602 0.7609; 0.2478 0.5123 0.7544; 0.7451 0.2292 0.0115; 0.4944 0.2391 0.2398; 0.7444 0.9925 0.2442; 0.7478 0.2456 0.4877; 0.4989 0.2317 0.7683; 0.7451 0.9885 0.7708; 0.7444 0.7558 0.0075; 0.4935 0.7523 0.2477; 0.7486 0.4949 0.2475; 0.7486 0.7525 0.5051; 0.4944 0.7602 0.7609; 0.7478 0.5123 0.7544"}}, "notes_on_the_results": {"doubts": ["In PBEsol and the LDA a field of 1 MV/cm seems to switch the cell to another polarisation or form, which may even lie slightly lower, so the permittivity between the fields includes that jump, and may not be reversible.", "In r²SCAN+rVV10, PBEsol and the LDA the cell is polar, so its permittivity may be a frozen ferroelectric's, and far from that at room temperature."]}, "run_times": ["a search with the learned potential PET-MAD, 3 runs (20 to 40 atoms): 70 to 347 s each on 16 vCPUs (AMD EPYC).", "PBEsol relaxation in VASP, 5 runs (40 atoms): 405 to 1,220 s each on 32 vCPUs (AMD EPYC, Intel Xeon).", "PBEsol forces on displaced atoms in VASP, 4 runs (40 atoms): 1,892 to 2,962 s each on 32 vCPUs (AMD EPYC).", "r²SCAN+rVV10 relaxation in VASP, 2 runs (40 atoms): 896 to 1,468 s each on 32 vCPUs (AMD EPYC).", "PBEsol permittivity and Born charges by perturbation theory in VASP, 2 runs (40 atoms): 3,851 to 4,106 s each on 32 vCPUs (AMD EPYC, Intel Xeon).", "r²SCAN+rVV10 forces on displaced atoms in VASP, 4 runs (40 atoms): 975 to 1,958 s each on 32 vCPUs (AMD EPYC, Intel Xeon).", "r²SCAN+rVV10 relaxation under constant forces in VASP, 3 runs (40 atoms): 1,090 to 2,361 s each on 32 vCPUs (AMD EPYC, Intel Xeon).", "r²SCAN+rVV10 levels on a fine mesh in VASP (40 atoms): 860 s on 32 vCPUs (AMD EPYC).", "PBEsol relaxation under constant forces in VASP, 3 runs (40 atoms): 611 to 1,233 s each on 32 vCPUs (AMD EPYC, Intel Xeon).", "PBEsol levels on a fine mesh in VASP, 2 runs (40 atoms): 770 to 1,072 s each on 32 vCPUs (AMD EPYC, Intel Xeon).", "LDA relaxation in VASP (40 atoms): 636 s on 32 vCPUs (Intel Xeon).", "LDA forces on displaced atoms in VASP, 3 runs (40 atoms): 320 to 2,018 s each on 32 vCPUs (AMD EPYC).", "LDA permittivity and Born charges by perturbation theory in VASP (40 atoms): 2,111 s on 32 vCPUs (AMD EPYC).", "LDA relaxation under constant forces in VASP, 3 runs (40 atoms): 446 to 1,270 s each on 32 vCPUs (AMD EPYC).", "LDA levels on a fine mesh in VASP (40 atoms): 417 s on 32 vCPUs (Intel Xeon).", "HSE06 single point in VASP, 3 runs (20 to 40 atoms): 379 to 1,347 s each on 32 vCPUs (AMD EPYC).", "dielectric-dependent hybrid single point in VASP (40 atoms): 832 s on 32 vCPUs (AMD EPYC).", "PBEsol relaxation in VASP, 6 runs (20 atoms): 166 to 726 s each on 16 vCPUs (AMD EPYC, Intel Xeon).", "PBEsol forces on displaced atoms in VASP, 4 runs (20 atoms): 767 to 1,097 s each on 16 vCPUs (AMD EPYC).", "r²SCAN+rVV10 relaxation in VASP, 2 runs (20 atoms): 628 to 643 s each on 16 vCPUs (AMD EPYC, Intel Xeon).", "PBEsol permittivity and Born charges by perturbation theory in VASP, 2 runs (20 atoms): 1,120 to 2,696 s each on 16 vCPUs (AMD EPYC, Intel Xeon).", "r²SCAN+rVV10 forces on displaced atoms in VASP, 4 runs (20 atoms): 716 to 1,093 s each on 16 vCPUs (AMD EPYC, Intel Xeon).", "LDA relaxation in VASP, 2 runs (20 atoms): 174 to 294 s each on 16 vCPUs (AMD EPYC, Intel Xeon).", "LDA forces on displaced atoms in VASP, 2 runs (20 atoms): 513 to 547 s each on 16 vCPUs (AMD EPYC).", "PBEsol levels on a fine mesh in VASP, 2 runs (20 atoms): 169 to 291 s each on 16 vCPUs (AMD EPYC)."]}